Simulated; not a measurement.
{"material": "amorphous SiO₂/largely crystalline HfO₂ with an oxide layer of 75% Mg and 25% B", "family": "dipole layers between amorphous silica and largely crystalline hafnia", "design": {"dopant": "Mg", "codopant": "B", "share": 25}, "added_cations_1e14_per_cm2": {"B": 1.81, "Mg": 5.44}, "method": "Learned potentials made this structure. NEP89 quenched the two films, and PET-MAD relaxed them, and then, with every mass set to 25 u, melted the middle of the stack at 5000 K, held it at 3200 K for 4.5 ps, cooled it to 1400 K in 9 ps and then to 100 K, and relaxed it. r²SCAN at 500 eV (PAW, Γ point, dipole correction) then relaxed it for up to 12 steps, towards 0.12 eV/Å. Atoms tagged 0 stayed where the potentials put them, and those tagged 2 moved as one body. The undoped stacks' and crystalline oxides' values were calculated beforehand in the DFT code, with the same PAW files. A threshold shift is the vacuum step of a blank, which is the same stack with a layer of HfO₂, less this stack's.", "check_against_measurements": "This method missed its check: for six elements, differences between mean shifts were 0.32 V off, where 0.25 was allowed and predicting no change gives 0.44. That supports a large change's direction, and not its size. The other quantities are unchecked.", "limits": "There is no silicon channel, gate metal or fixed charge, and the layer was put at the interface by hand. The potentials have no explicit long-range electrostatics. PET-MAD's energies favour large dipoles more than r²SCAN's do, so it probably exaggerates differences between layers. The slab's free faces can set its gap. The melt's height is fixed by an assumed volume for each oxide, which the added thickness mostly repeats.", "note": "This is one small glass. Its step scatters from glass to glass by 0.6 to 1.2 V, depending on the layer, so only the mean of many is a prediction. A state's shares are as the DFT code divides it among the atoms, and another division would give other shares.", "zero_of_the_shifts": "The blank only adds HfO₂ to HfO₂, which should shift nothing, yet its vacuum step lies 0.26 ± 0.05 V from that of the stack with no layer, for an unknown cause. So the zero of these shifts is unsure by about that much, and those from the blank were mostly more negative than the measured ones. This layer's mean shift is negative from the blank and positive from the stack with no layer, so the calculation doesn't show which way it moves a threshold.", "threshold_shift_of_all_cells_V": {"mean": -0.248, "standard_error": 0.075, "cells": 127, "mean_from_the_stack_with_no_layer": 0.017}, "r2SCAN": {"vacuum_step_hafnia_less_silica_eV": -1.276, "slab_gap_eV": 3.942, "highest_filled_state_shares": {"Si": 0.0, "O": 0.96, "Hf": 0.04, "Mg": 0.0, "B": 0.0}, "lowest_empty_state_shares": {"Si": 0.0, "O": 0.39, "Hf": 0.61, "Mg": 0.0, "B": 0.0}, "threshold_shift_V": -0.198, "largest_force_left_eV_per_angstrom": 0.097, "dopants": {"B": {"effective_coordination_number": 2.97, "oxygen_bond_angstrom": 1.377, "share_of_its_oxygens_on_Si": 0.33, "share_of_its_oxygens_on_Hf": 0.5}, "Mg": {"effective_coordination_number": 4.51, "oxygen_bond_angstrom": 2.082, "share_of_its_oxygens_on_Si": 0.48, "share_of_its_oxygens_on_Hf": 0.7}}, "Si_O_Si_bridges": 41, "oxygens_on_one_Si": 14, "O_O_bonds": 0}, "structure_from_the_learned_potentials": {"cell_angstrom": [10.5, 10.5, 28.0], "elements": "Si Si O O O O O Si O O Si O O O Si O O O Si O O Si Si O O O O Si O O O O Si O Si O Si O Si O O O O O Si O Si Si Si O O Si Si O O O O O O Si O O O O O Si O Si Si O Si O O O O Hf O Hf Hf Hf O O O O O O Hf Hf Hf O O O Hf Hf Hf O O O O O Hf O O O O Hf Hf O O Hf O Hf O O O Hf Hf O O O Hf Hf O O Hf O Hf Hf O Hf O Hf O O O O O O O O O O O O O Mg B O Mg Mg B O Mg O O O Mg O Mg O O", "tags": "00011101010000001100100100011011000111101101111110000000010110110001011022212212211211211212211211212222111122221212121212111122212211111111222211111111111111111", "positions_angstrom": [[7.484, 8.54, 6.132], [7.099, 0.85, 6.121], [1.597, 6.34, 5.79], [0.871, 0.237, 10.914], [5.529, 4.81, 12.082], [8.967, 10.423, 12.132], [4.735, 9.194, 8.798], [0.937, 6.888, 12.126], [6.748, 2.186, 5.254], [9.751, 2.161, 11.116], [2.865, 2.581, 6.257], [6.34, 3.605, 7.365], [8.898, 7.745, 6.179], [1.711, 3.65, 5.82], [1.023, 4.974, 6.431], [5.766, 0.5, 7.02], [2.308, 2.751, 15.391], [9.16, 8.333, 14.489], [5.43, 6.338, 5.896], [4.28, 2.982, 5.617], [5.611, 0.105, 12.073], [6.027, 9.98, 8.271], [9.657, 0.68, 7.951], [6.1, 2.462, 11.023], [5.428, 6.012, 7.511], [2.886, 7.628, 7.746], [1.308, 4.886, 8.033], [3.833, 2.375, 14.886], [1.03, 6.384, 10.574], [9.919, 5.189, 6.239], [6.439, 0.341, 9.572], [10.303, 6.244, 13.109], [6.574, 5.019, 8.147], [10.076, 2.051, 8.745], [5.82, 3.424, 5.824], [1.693, 2.86, 10.109], [5.463, 0.986, 10.731], [4.863, 3.481, 14.383], [3.17, 7.11, 14.308], [6.456, 7.503, 5.466], [3.933, 1.27, 10.114], [10.067, 4.505, 9.798], [7.07, 8.876, 7.68], [2.338, 6.822, 12.893], [5.554, 3.983, 10.749], [6.539, 4.767, 9.711], [9.036, 6.769, 14.113], [1.77, 9.502, 11.344], [9.745, 0.519, 10.857], [3.097, 2.569, 7.856], [2.08, 8.963, 5.66], [1.762, 10.338, 6.491], [2.645, 7.499, 6.142], [8.332, 1.097, 7.14], [2.472, 10.2, 7.935], [7.482, 9.965, 5.32], [10.321, 6.966, 8.19], [2.55, 8.762, 10.16], [4.007, 6.961, 5.452], [0.458, 5.741, 9.176], [1.24, 0.519, 13.991], [2.395, 1.121, 5.736], [9.356, 10.357, 9.365], [4.113, 3.85, 9.973], [0.201, 0.15, 6.82], [9.241, 6.435, 7.069], [7.943, 5.784, 7.76], [0.071, 2.962, 9.95], [3.154, 8.936, 8.668], [0.646, 8.513, 12.062], [3.184, 2.614, 9.486], [5.884, 4.93, 5.168], [5.636, 4.124, 20.816], [5.639, 7.625, 20.809], [8.164, 0.631, 21.01], [0.118, 7.716, 18.66], [8.161, 7.629, 21.007], [4.38, 0.624, 22.393], [5.869, 0.59, 18.606], [9.63, 4.127, 22.405], [2.91, 7.622, 21.0], [1.38, 7.619, 17.197], [2.471, 5.964, 15.292], [0.389, 0.638, 20.812], [9.89, 3.199, 14.769], [1.23, 4.286, 17.06], [4.381, 4.123, 22.398], [0.362, 1.623, 15.699], [5.96, 5.344, 13.955], [5.67, 2.377, 22.773], [3.864, 4.346, 17.784], [0.385, 4.125, 20.822], [9.63, 7.628, 22.394], [7.676, 5.611, 16.755], [0.099, 4.135, 18.668], [3.23, 2.37, 22.828], [1.533, 9.348, 19.193], [7.825, 1.975, 14.264], [0.421, 9.379, 22.756], [5.99, 5.904, 15.915], [1.798, 9.375, 21.289], [0.388, 7.624, 20.811], [2.914, 0.628, 21.002], [3.231, 9.373, 22.814], [1.497, 5.787, 19.161], [0.372, 0.481, 18.67], [5.67, 3.896, 18.738], [6.654, 9.766, 14.517], [8.48, 5.883, 22.826], [9.633, 0.629, 22.396], [5.64, 0.635, 20.814], [1.794, 2.375, 21.302], [1.715, 0.699, 17.103], [5.669, 9.376, 22.76], [1.578, 2.452, 19.182], [7.046, 5.877, 21.298], [2.924, 2.52, 17.587], [8.161, 4.128, 21.019], [10.068, 2.206, 17.63], [3.231, 5.878, 22.824], [5.821, 7.844, 18.483], [7.048, 9.379, 21.297], [6.888, 2.344, 19.29], [9.481, 5.792, 18.315], [7.903, 9.571, 16.001], [4.406, 2.096, 18.823], [4.378, 7.622, 22.388], [1.793, 5.872, 21.301], [8.482, 9.378, 22.825], [2.623, 5.949, 17.384], [0.42, 5.88, 22.772], [7.046, 2.379, 21.304], [7.334, 7.863, 17.065], [6.87, 9.419, 19.26], [4.028, 7.205, 17.83], [3.195, 8.6, 14.991], [6.54, 5.862, 18.925], [4.672, 9.621, 17.936], [9.671, 9.44, 18.161], [9.6, 0.166, 15.449], [8.482, 2.377, 22.832], [5.669, 5.876, 22.765], [0.422, 2.374, 22.775], [2.91, 4.124, 21.016], [4.515, 1.852, 16.285], [2.98, 9.004, 17.071], [8.481, 3.131, 14.56], [6.977, 3.788, 17.264], [4.878, 9.374, 13.684], [0.59, 4.892, 15.2], [2.497, 0.371, 13.516], [7.655, 4.173, 14.896], [7.299, 0.512, 13.066], [9.399, 5.977, 15.518], [3.625, 1.044, 13.925], [7.624, 6.395, 13.477], [6.536, 2.378, 15.859], [4.702, 6.969, 13.792], [10.141, 9.765, 13.631], [2.814, 9.938, 12.518], [7.051, 0.641, 16.953]]}, "structure_after_r2SCAN": {"cell_angstrom": [10.5, 10.5, 28.0], "elements": "Si Si O O O O O Si O O Si O O O Si O O O Si O O Si Si O O O O Si O O O O Si O Si O Si O Si O O O O O Si O Si Si Si O O Si Si O O O O O O Si O O O O O Si O Si Si O Si O O O O Hf O Hf Hf Hf O O O O O O Hf Hf Hf O O O Hf Hf Hf O O O O O Hf O O O O Hf Hf O O Hf O Hf O O O Hf Hf O O O Hf Hf O O Hf O Hf Hf O Hf O Hf O O O O O O O O O O O O O Mg B O Mg Mg B O Mg O O O Mg O Mg O O", "tags": "00011101010000001100100100011011000111101101111110000000010110110001011022212212211211211212211211212222111122221212121212111122212211111111222211111111111111111", "positions_angstrom": [[7.484, 8.54, 6.132], [7.099, 0.85, 6.121], [1.597, 6.34, 5.79], [0.902, 0.215, 10.84], [5.412, 4.889, 12.0], [9.02, 10.355, 12.063], [4.735, 9.194, 8.798], [0.989, 6.878, 12.043], [6.748, 2.186, 5.254], [9.772, 2.134, 11.117], [2.865, 2.581, 6.257], [6.34, 3.605, 7.365], [8.898, 7.745, 6.179], [1.711, 3.65, 5.82], [1.023, 4.974, 6.431], [5.766, 0.5, 7.02], [2.444, 2.662, 15.221], [9.264, 8.313, 14.369], [5.43, 6.338, 5.896], [4.28, 2.982, 5.617], [5.653, 0.074, 12.001], [6.027, 9.98, 8.271], [9.657, 0.68, 7.951], [6.054, 2.497, 11.023], [5.428, 6.012, 7.511], [2.886, 7.628, 7.746], [1.308, 4.886, 8.033], [3.965, 2.301, 14.719], [1.054, 6.363, 10.513], [9.919, 5.189, 6.239], [6.44, 0.387, 9.537], [10.381, 6.199, 13.04], [6.574, 5.019, 8.147], [10.076, 2.051, 8.745], [5.82, 3.424, 5.824], [1.687, 2.87, 10.108], [5.46, 1.008, 10.707], [5.004, 3.403, 14.24], [3.222, 7.091, 14.146], [6.456, 7.503, 5.466], [3.921, 1.28, 10.112], [10.049, 4.498, 9.788], [7.07, 8.876, 7.68], [2.426, 6.822, 12.718], [5.511, 4.007, 10.708], [6.546, 4.768, 9.708], [9.071, 6.766, 13.983], [1.781, 9.474, 11.286], [9.777, 0.499, 10.811], [3.097, 2.569, 7.856], [2.08, 8.963, 5.66], [1.762, 10.338, 6.491], [2.645, 7.499, 6.142], [8.332, 1.097, 7.14], [2.472, 10.2, 7.935], [7.482, 9.965, 5.32], [10.321, 6.966, 8.19], [2.533, 8.694, 10.124], [4.007, 6.961, 5.452], [0.442, 5.725, 9.153], [1.32, 0.527, 13.814], [2.395, 1.121, 5.736], [9.359, 10.333, 9.335], [4.092, 3.871, 9.914], [0.201, 0.15, 6.82], [9.241, 6.435, 7.069], [7.943, 5.784, 7.76], [0.066, 2.961, 9.952], [3.154, 8.936, 8.668], [0.658, 8.493, 12.013], [3.172, 2.618, 9.477], [5.884, 4.93, 5.168], [5.614, 3.95, 20.486], [5.616, 7.451, 20.479], [8.142, 0.457, 20.68], [0.066, 7.504, 18.337], [8.139, 7.455, 20.677], [4.358, 0.45, 22.063], [5.849, 0.434, 18.292], [9.607, 3.953, 22.075], [2.888, 7.447, 20.67], [1.311, 7.402, 16.885], [2.566, 5.86, 15.042], [0.367, 0.463, 20.482], [9.931, 3.206, 14.501], [1.153, 4.176, 16.724], [4.359, 3.948, 22.069], [0.416, 1.645, 15.45], [6.014, 5.345, 13.831], [5.648, 2.202, 22.443], [3.852, 4.184, 17.528], [0.363, 3.951, 20.492], [9.608, 7.454, 22.064], [7.708, 5.533, 16.574], [0.072, 3.95, 18.357], [3.208, 2.196, 22.498], [1.511, 9.188, 18.835], [7.879, 1.961, 14.056], [0.399, 9.205, 22.426], [5.952, 5.835, 15.79], [1.776, 9.201, 20.959], [0.365, 7.449, 20.482], [2.892, 0.454, 20.673], [3.209, 9.198, 22.484], [1.463, 5.622, 18.853], [0.325, 0.312, 18.344], [5.684, 3.744, 18.416], [6.76, 9.668, 14.398], [8.458, 5.709, 22.497], [9.611, 0.455, 22.067], [5.618, 0.461, 20.484], [1.772, 2.201, 20.972], [1.708, 0.599, 16.846], [5.647, 9.202, 22.431], [1.555, 2.316, 18.879], [7.024, 5.703, 20.968], [2.959, 2.342, 17.364], [8.139, 3.954, 20.689], [10.032, 2.089, 17.383], [3.209, 5.704, 22.495], [5.792, 7.687, 18.176], [7.026, 9.205, 20.967], [6.879, 2.184, 18.965], [9.432, 5.634, 18.074], [8.039, 9.46, 15.875], [4.394, 1.935, 18.61], [4.356, 7.448, 22.058], [1.771, 5.698, 20.971], [8.46, 9.204, 22.495], [2.624, 5.778, 17.118], [0.398, 5.705, 22.443], [7.024, 2.205, 20.974], [7.404, 7.711, 16.839], [6.845, 9.257, 18.938], [3.944, 7.066, 17.687], [3.148, 8.546, 14.862], [6.549, 5.703, 18.644], [4.675, 9.457, 17.603], [9.642, 9.267, 17.79], [9.665, 0.179, 15.261], [8.46, 2.203, 22.502], [5.647, 5.702, 22.435], [0.4, 2.2, 22.446], [2.888, 3.95, 20.686], [4.641, 1.724, 16.104], [2.893, 8.858, 16.913], [8.52, 3.134, 14.302], [7.042, 3.664, 16.983], [5.0, 9.229, 13.568], [0.574, 4.922, 14.909], [2.59, 0.333, 13.38], [7.71, 4.199, 14.607], [7.36, 0.416, 12.966], [9.409, 5.958, 15.37], [3.729, 0.987, 13.762], [7.655, 6.455, 13.331], [6.636, 2.231, 15.639], [4.778, 7.044, 13.673], [10.232, 9.746, 13.53], [2.875, 9.876, 12.408], [7.138, 0.533, 16.742]]}, "run_times": ["melt and quench of 2 cells with the learned potential PET-MAD, 64 runs (161 atoms): 2,740 to 5,607 s each on 4 vCPUs (AMD EPYC, Intel Xeon).", "r²SCAN relaxation, 128 runs (161 atoms): 110 to 922 s each on 16 vCPUs (AMD EPYC, Intel Xeon).", "HSE06 single point, 4 runs (161 atoms): 529 to 701 s each on 16 vCPUs (AMD EPYC, Intel Xeon)."]}